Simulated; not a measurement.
{"material": "amorphous Al₁O₀.₃₃N₀.₇₈ on 4H-SiC", "family": "amorphous insulators on GaN and silicon carbide", "design": {"channel": "4H-SiC", "host": "Al", "guest": null, "share": 0.4, "nitrogen": 0.7}, "what": "one periodic stack of partly crystallised Al₁O₀.₃₃N₀.₇₈ and 4H-SiC(0001), with two interfaces", "formula": "Al63C120H24N55O24Si120", "method": "Quenched from the melt with the learned potential PET-MAD, and partly relaxed in r²SCAN with the channel's inner planes held. The barriers use this stack's line-up, HSE06 edges for the channel, and dielectric-dependent PBE0 edges for the vibrating glass. The channel is two mirrored halves, whose backs are capped with hydrogen and face each other across a gap.", "check_against_measurements": {"summary": "Barriers for holes were compared with 18 photoemission values from three groups, mostly of simple oxides on GaN. A change of insulator within one group's values was 0.63 eV off, against 1.03 eV for predicting no change, but among the metal oxides alone it was hardly better than predicting no change. Barriers for electrons failed the same check (1.6 eV off, no better than no change), and oxynitrides, the interface's own dipole and the other properties are unchecked.", "properties": {"barrier for holes": {"bar": "missed, with an error in a change of 0.63 eV, where 0.5 was allowed and predicting no change gives 1.03", "least_change_taken_as_resolved": "0.65 eV"}}, "failed": {"barrier for electrons": "an error in a change of 1.63 eV, against a bar of 0.50 and 1.60 for predicting no change"}}, "known_limit": "Against 12 measured cases on GaN and SiC, ten of this method's conduction edges were within about 0.8 eV, as often high as low. MgO's was about 3 eV too low, and that of an oxide of Al and Ti 1.5 eV too high. So a change in the barrier for electrons between insulators was no better than predicting none.", "caveats": ["By our own rule, a cell is partly crystallised if its cations' strongest Bragg peak is over half a perfect crystal's. Glassy ones have 0.15 to 0.4 of it, and some lie between.", "The hybrid's gaps of these glasses can miss those of real films by about 2 eV either way. Silica's is 9.9 eV against a measured 8.9 (Afanas'ev and Stesmans, 2000), and MgO's barriers on GaN are 2.3 eV for holes and 0.1 for electrons, against a measured 1.2 and 2.8 (Supardan and colleagues, 2019)."], "quench_ps": 13.8, "partly_crystallised": true, "strongest_bragg_peak_of_the_cations": 0.67, "barriers_ev": {"electrons": 0.797, "holes": 0.43}, "r2scan_gap_at_one_k_point_ev": 1.77, "largest_force_left_ev_angstrom": 0.093, "structure_from_learned_potential": {"lattice_angstrom": [[9.228, 5.328, 0.0], [-9.228, 5.328, 0.0], [0.0, 0.0, 45.4]], "sites_fractional": [["Si", 0.9982, 0.498, 0.6047], ["Si", 0.1649, 0.8294, 0.6046], ["Si", 0.9985, 0.9967, 0.6023], ["Si", 0.1635, 0.3314, 0.6041], ["Si", 0.3292, 0.6635, 0.6031], ["Si", 0.3324, 0.1651, 0.6038], ["Si", 0.498, 0.4976, 0.6033], ["Si", 0.6648, 0.8309, 0.6018], ["Si", 0.5, 1.0, 0.6024], ["Si", 0.6652, 0.333, 0.6041], ["Si", 0.8323, 0.6646, 0.6043], ["Si", 0.8328, 0.1682, 0.6031], ["C", 0.1644, 0.6636, 0.5896], ["C", 0.3324, 0.9978, 0.5902], ["C", 0.1645, 0.1641, 0.5902], ["C", 0.3324, 0.4985, 0.5895], ["C", 0.4986, 0.8317, 0.5898], ["C", 0.4996, 0.3326, 0.5895], ["C", 0.6659, 0.6655, 0.59], ["C", 0.8313, 0.999, 0.5899], ["C", 0.6655, 0.1667, 0.5897], ["C", 0.8321, 0.499, 0.5903], ["C", 0.9984, 0.831, 0.5897], ["C", 0.9977, 0.3324, 0.5895], ["Si", 0.1658, 0.6657, 0.5482], ["Si", 0.3331, 0.9997, 0.5483], ["Si", 0.1664, 0.1663, 0.5483], ["Si", 0.3328, 0.4995, 0.5481], ["Si", 0.4994, 0.8328, 0.5477], ["Si", 0.5001, 0.3334, 0.5481], ["Si", 0.6666, 0.6663, 0.548], ["Si", 0.8331, 0.0, 0.5478], ["Si", 0.6665, 0.1672, 0.548], ["Si", 0.8333, 0.4999, 0.5485], ["Si", 0.9999, 0.8326, 0.5482], ["Si", 0.9997, 0.3336, 0.5482], ["C", 0.1667, 0.5, 0.5344], ["C", 0.3333, 0.8333, 0.5344], ["C", 0.1667, 1.0, 0.5344], ["C", 0.3333, 0.3333, 0.5344], ["C", 0.5, 0.6667, 0.5344], ["C", 0.5, 0.1667, 0.5344], ["C", 0.6667, 0.5, 0.5344], ["C", 0.8333, 0.8333, 0.5344], ["C", 0.6667, 1.0, 0.5344], ["C", 0.8333, 0.3333, 0.5344], ["C", 0.0, 0.6667, 0.5344], ["C", 0.0, 0.1667, 0.5344], ["Si", 0.1667, 0.5, 0.4927], ["Si", 0.3333, 0.8333, 0.4927], ["Si", 0.1667, 1.0, 0.4927], ["Si", 0.3333, 0.3333, 0.4927], ["Si", 0.5, 0.6667, 0.4927], ["Si", 0.5, 0.1667, 0.4927], ["Si", 0.6667, 0.5, 0.4927], ["Si", 0.8333, 0.8333, 0.4927], ["Si", 0.6667, 1.0, 0.4927], ["Si", 0.8333, 0.3333, 0.4927], ["Si", 0.0, 0.6667, 0.4927], ["Si", 0.0, 0.1667, 0.4927], ["C", 0.1667, 0.6667, 0.4788], ["C", 0.3333, 0.0, 0.4788], ["C", 0.1667, 0.1667, 0.4788], ["C", 0.3333, 0.5, 0.4788], ["C", 0.5, 0.8333, 0.4788], ["C", 0.5, 0.3333, 0.4788], ["C", 0.6667, 0.6667, 0.4788], ["C", 0.8333, 0.0, 0.4788], ["C", 0.6667, 0.1667, 0.4788], ["C", 0.8333, 0.5, 0.4788], ["C", 0.0, 0.8333, 0.4788], ["C", 0.0, 0.3333, 0.4788], ["Si", 0.1667, 0.6667, 0.4372], ["Si", 0.3333, 0.0, 0.4372], ["Si", 0.1667, 0.1667, 0.4372], ["Si", 0.3333, 0.5, 0.4372], ["Si", 0.5, 0.8333, 0.4372], ["Si", 0.5, 0.3333, 0.4372], ["Si", 0.6667, 0.6667, 0.4372], ["Si", 0.8333, 0.0, 0.4372], ["Si", 0.6667, 0.1667, 0.4372], ["Si", 0.8333, 0.5, 0.4372], ["Si", 0.0, 0.8333, 0.4372], ["Si", 0.0, 0.3333, 0.4372], ["C", 1.0, 0.5, 0.4235], ["C", 0.1667, 0.8333, 0.4235], ["C", 0.0, 0.0, 0.4235], ["C", 0.1667, 0.3333, 0.4235], ["C", 0.3333, 0.6667, 0.4235], ["C", 0.3333, 0.1667, 0.4235], ["C", 0.5, 0.5, 0.4235], ["C", 0.6667, 0.8333, 0.4235], ["C", 0.5, 1.0, 0.4235], ["C", 0.6667, 0.3333, 0.4235], ["C", 0.8333, 0.6667, 0.4235], ["C", 0.8333, 0.1667, 0.4235], ["Si", 1.0, 0.5, 0.3818], ["Si", 0.1667, 0.8333, 0.3818], ["Si", 0.0, 0.0, 0.3818], ["Si", 0.1667, 0.3333, 0.3818], ["Si", 0.3333, 0.6667, 0.3818], ["Si", 0.3333, 0.1667, 0.3818], ["Si", 0.5, 0.5, 0.3818], ["Si", 0.6667, 0.8333, 0.3818], ["Si", 0.5, 1.0, 0.3818], ["Si", 0.6667, 0.3333, 0.3818], ["Si", 0.8333, 0.6667, 0.3818], ["Si", 0.8333, 0.1667, 0.3818], ["C", 0.1667, 0.6667, 0.3679], ["C", 0.3333, 0.0, 0.3679], ["C", 0.1667, 0.1667, 0.3679], ["C", 0.3333, 0.5, 0.3679], ["C", 0.5, 0.8333, 0.3679], ["C", 0.5, 0.3333, 0.3679], ["C", 0.6667, 0.6667, 0.3679], ["C", 0.8333, 0.0, 0.3679], ["C", 0.6667, 0.1667, 0.3679], ["C", 0.8333, 0.5, 0.3679], ["C", 0.0, 0.8333, 0.3679], ["C", 0.0, 0.3333, 0.3679], ["H", 0.1667, 0.6667, 0.3443], ["H", 0.3333, 0.0, 0.3443], ["H", 0.1667, 0.1667, 0.3443], ["H", 0.3333, 0.5, 0.3443], ["H", 0.5, 0.8333, 0.3443], ["H", 0.5, 0.3333, 0.3443], ["H", 0.6667, 0.6667, 0.3443], ["H", 0.8333, 0.0, 0.3443], ["H", 0.6667, 0.1667, 0.3443], ["H", 0.8333, 0.5, 0.3443], ["H", 0.0, 0.8333, 0.3443], ["H", 0.0, 0.3333, 0.3443], ["Si", 0.002, 0.5066, 0.0004], ["Si", 0.17, 0.848, 0.9986], ["Si", 0.0043, 0.0145, 0.9974], ["Si", 0.1753, 0.3485, 0.9979], ["Si", 0.3375, 0.6774, 0.0003], ["Si", 0.3386, 0.1794, 0.9981], ["Si", 0.5071, 0.5132, 0.0008], ["Si", 0.6747, 0.8389, 0.0017], ["Si", 0.5048, 0.0037, 0.0014], ["Si", 0.666, 0.3385, 0.9995], ["Si", 0.839, 0.6761, 0.9996], ["Si", 0.8382, 0.1789, 0.9983], ["C", 0.168, 0.6761, 0.013], ["C", 0.3388, 0.0089, 0.013], ["C", 0.1702, 0.177, 0.0123], ["C", 0.3369, 0.5103, 0.0139], ["C", 0.5057, 0.838, 0.0145], ["C", 0.5027, 0.3409, 0.0141], ["C", 0.675, 0.6755, 0.0151], ["C", 0.8384, 0.0115, 0.0132], ["C", 0.6702, 0.1729, 0.0133], ["C", 0.8353, 0.5057, 0.0134], ["C", 0.0037, 0.8455, 0.0128], ["C", 0.0045, 0.3412, 0.0129], ["Si", 0.1664, 0.6682, 0.0552], ["Si", 0.3339, 0.0016, 0.055], ["Si", 0.1672, 0.1684, 0.0545], ["Si", 0.3334, 0.5012, 0.0553], ["Si", 0.5008, 0.8334, 0.056], ["Si", 0.5001, 0.334, 0.0552], ["Si", 0.6683, 0.668, 0.056], ["Si", 0.835, 0.0025, 0.0551], ["Si", 0.6674, 0.1679, 0.0553], ["Si", 0.8333, 0.501, 0.0553], ["Si", 0.0006, 0.836, 0.0548], ["Si", 0.0007, 0.3342, 0.055], ["C", 0.1667, 0.5, 0.0692], ["C", 0.3333, 0.8333, 0.0692], ["C", 0.1667, 1.0, 0.0692], ["C", 0.3333, 0.3333, 0.0692], ["C", 0.5, 0.6667, 0.0692], ["C", 0.5, 0.1667, 0.0692], ["C", 0.6667, 0.5, 0.0692], ["C", 0.8333, 0.8333, 0.0692], ["C", 0.6667, 1.0, 0.0692], ["C", 0.8333, 0.3333, 0.0692], ["C", 0.0, 0.6667, 0.0692], ["C", 0.0, 0.1667, 0.0692], ["Si", 0.1667, 0.5, 0.1109], ["Si", 0.3333, 0.8333, 0.1109], ["Si", 0.1667, 1.0, 0.1109], ["Si", 0.3333, 0.3333, 0.1109], ["Si", 0.5, 0.6667, 0.1109], ["Si", 0.5, 0.1667, 0.1109], ["Si", 0.6667, 0.5, 0.1109], ["Si", 0.8333, 0.8333, 0.1109], ["Si", 0.6667, 1.0, 0.1109], ["Si", 0.8333, 0.3333, 0.1109], ["Si", 0.0, 0.6667, 0.1109], ["Si", 0.0, 0.1667, 0.1109], ["C", 0.1667, 0.6667, 0.1248], ["C", 0.3333, 0.0, 0.1248], ["C", 0.1667, 0.1667, 0.1248], ["C", 0.3333, 0.5, 0.1248], ["C", 0.5, 0.8333, 0.1248], ["C", 0.5, 0.3333, 0.1248], ["C", 0.6667, 0.6667, 0.1248], ["C", 0.8333, 0.0, 0.1248], ["C", 0.6667, 0.1667, 0.1248], ["C", 0.8333, 0.5, 0.1248], ["C", 0.0, 0.8333, 0.1248], ["C", 0.0, 0.3333, 0.1248], ["Si", 0.1667, 0.6667, 0.1664], ["Si", 0.3333, 0.0, 0.1664], ["Si", 0.1667, 0.1667, 0.1664], ["Si", 0.3333, 0.5, 0.1664], ["Si", 0.5, 0.8333, 0.1664], ["Si", 0.5, 0.3333, 0.1664], ["Si", 0.6667, 0.6667, 0.1664], ["Si", 0.8333, 0.0, 0.1664], ["Si", 0.6667, 0.1667, 0.1664], ["Si", 0.8333, 0.5, 0.1664], ["Si", 0.0, 0.8333, 0.1664], ["Si", 0.0, 0.3333, 0.1664], ["C", 1.0, 0.5, 0.1801], ["C", 0.1667, 0.8333, 0.1801], ["C", 0.0, 0.0, 0.1801], ["C", 0.1667, 0.3333, 0.1801], ["C", 0.3333, 0.6667, 0.1801], ["C", 0.3333, 0.1667, 0.1801], ["C", 0.5, 0.5, 0.1801], ["C", 0.6667, 0.8333, 0.1801], ["C", 0.5, 1.0, 0.1801], ["C", 0.6667, 0.3333, 0.1801], ["C", 0.8333, 0.6667, 0.1801], ["C", 0.8333, 0.1667, 0.1801], ["Si", 1.0, 0.5, 0.2218], ["Si", 0.1667, 0.8333, 0.2218], ["Si", 0.0, 0.0, 0.2218], ["Si", 0.1667, 0.3333, 0.2218], ["Si", 0.3333, 0.6667, 0.2218], ["Si", 0.3333, 0.1667, 0.2218], ["Si", 0.5, 0.5, 0.2218], ["Si", 0.6667, 0.8333, 0.2218], ["Si", 0.5, 1.0, 0.2218], ["Si", 0.6667, 0.3333, 0.2218], ["Si", 0.8333, 0.6667, 0.2218], ["Si", 0.8333, 0.1667, 0.2218], ["C", 0.1667, 0.6667, 0.2357], ["C", 0.3333, 0.0, 0.2357], ["C", 0.1667, 0.1667, 0.2357], ["C", 0.3333, 0.5, 0.2357], ["C", 0.5, 0.8333, 0.2357], ["C", 0.5, 0.3333, 0.2357], ["C", 0.6667, 0.6667, 0.2357], ["C", 0.8333, 0.0, 0.2357], ["C", 0.6667, 0.1667, 0.2357], ["C", 0.8333, 0.5, 0.2357], ["C", 0.0, 0.8333, 0.2357], ["C", 0.0, 0.3333, 0.2357], ["H", 0.1667, 0.6667, 0.2593], ["H", 0.3333, 0.0, 0.2593], ["H", 0.1667, 0.1667, 0.2593], ["H", 0.3333, 0.5, 0.2593], ["H", 0.5, 0.8333, 0.2593], ["H", 0.5, 0.3333, 0.2593], ["H", 0.6667, 0.6667, 0.2593], ["H", 0.8333, 0.0, 0.2593], ["H", 0.6667, 0.1667, 0.2593], ["H", 0.8333, 0.5, 0.2593], ["H", 0.0, 0.8333, 0.2593], ["H", 0.0, 0.3333, 0.2593], ["Al", 0.4927, 0.3919, 0.8774], ["O", 0.1576, 0.1393, 0.704], ["N", 0.0024, 0.0542, 0.8575], ["O", 0.722, 0.2567, 0.9061], ["N", 0.3326, 0.6692, 0.6419], ["Al", 0.1751, 0.0314, 0.9427], ["N", 0.4801, 0.3194, 0.6973], ["N", 0.8279, 0.9975, 0.6952], ["N", 0.1252, 0.4892, 0.7564], ["N", 0.5199, 0.2111, 0.75], ["Al", 0.3444, 0.0687, 0.8843], ["Al", 0.1414, 0.289, 0.7195], ["Al", 0.9902, 0.7783, 0.7885], ["O", 0.3123, 0.9082, 0.8636], ["O", 0.2399, 0.0661, 0.7557], ["N", 0.1625, 0.3423, 0.6409], ["N", 0.1598, 0.6558, 0.7005], ["N", 0.644, 0.0972, 0.8533], ["Al", 0.5232, 0.2577, 0.8205], ["N", 0.4976, 0.4983, 0.6422], ["Al", 0.8358, 0.628, 0.8901], ["N", 0.0225, 0.724, 0.7503], ["N", 0.4399, 0.0434, 0.9157], ["N", 0.4851, 0.2278, 0.8613], ["Al", 0.487, 0.9793, 0.7171], ["N", 0.9701, 0.9486, 0.7914], ["O", 0.4273, 0.6557, 0.7443], ["Al", 0.3328, 0.6643, 0.7115], ["O", 0.9745, 0.9751, 0.6394], ["N", 0.0013, 0.0235, 0.9568], ["Al", 0.6451, 0.3114, 0.7137], ["Al", 0.5128, 0.82, 0.767], ["O", 0.3467, 0.5344, 0.916], ["Al", 0.983, 0.4643, 0.7196], ["Al", 0.5151, 0.7074, 0.824], ["N", 0.6646, 0.3391, 0.9613], ["Al", 0.3835, 0.0366, 0.7698], ["N", 0.1028, 0.6829, 0.8074], ["Al", 0.3349, 0.8655, 0.9407], ["Al", 0.4864, 0.3203, 0.6575], ["N", 0.0014, 0.7286, 0.8674], ["Al", 0.8179, 0.3499, 0.9397], ["O", 0.1762, 0.2212, 0.8044], ["N", 0.5099, 0.3837, 0.9173], ["O", 0.997, 0.505, 0.9627], ["Al", 0.6651, 0.1633, 0.659], ["Al", 0.0362, 0.4135, 0.8759], ["Al", 0.998, 0.09, 0.8201], ["Al", 0.4794, 0.3576, 0.7633], ["N", 0.7035, 0.3092, 0.807], ["N", 0.9935, 0.4948, 0.6436], ["N", 0.3353, 0.1854, 0.9602], ["Al", 0.6114, 0.0663, 0.8941], ["O", 0.5225, 0.9983, 0.6397], ["Al", 0.4909, 0.8326, 0.6574], ["O", 0.428, 0.8163, 0.8204], ["N", 0.5376, 0.6808, 0.8631], ["Al", 0.6975, 0.3202, 0.8704], ["N", 0.8314, 0.1647, 0.6418], ["Al", 0.6677, 0.8076, 0.8894], ["Al", 0.7922, 0.2328, 0.8282], ["N", 0.1524, 0.8174, 0.6415], ["Al", 0.6722, 0.8368, 0.714], ["N", 0.0012, 0.3186, 0.6991], ["Al", 0.7948, 0.902, 0.7711], ["Al", 0.0052, 0.8332, 0.6579], ["N", 0.6542, 0.9405, 0.9106], ["Al", 0.2209, 0.5537, 0.9384], ["Al", 0.8137, 0.1473, 0.7204], ["Al", 0.9751, 0.9799, 0.7132], ["N", 0.3598, 0.8576, 0.7575], ["Al", 0.1759, 0.7344, 0.8797], ["N", 0.1732, 0.0527, 0.901], ["Al", 0.0037, 0.91, 0.8786], ["O", 0.5123, 0.983, 0.9649], ["Al", 0.1182, 0.1115, 0.7716], ["Al", 0.1504, 0.6755, 0.7676], ["Al", 0.3516, 0.5541, 0.8771], ["N", 0.6774, 0.5073, 0.755], ["N", 0.1825, 0.6948, 0.9192], ["Al", 0.2429, 0.649, 0.8237], ["Al", 0.8399, 0.0075, 0.6568], ["O", 0.3454, 0.1752, 0.6391], ["Al", 0.6639, 0.5842, 0.7923], ["N", 0.8358, 0.1853, 0.9584], ["N", 0.5215, 0.5328, 0.9646], ["Al", 0.6747, 0.9967, 0.9479], ["N", 0.645, 0.6538, 0.7], ["Al", 0.3207, 0.3787, 0.8218], ["O", 0.3302, 0.5045, 0.694], ["Al", 0.8249, 0.6546, 0.7245], ["Al", 0.7123, 0.3408, 0.7686], ["Al", 0.6622, 0.6527, 0.6606], ["O", 0.9146, 0.1996, 0.8065], ["N", 0.6757, 0.9591, 0.7471], ["N", 0.8363, 0.3094, 0.7462], ["N", 0.6335, 0.7514, 0.7915], ["Al", 0.4591, 0.9808, 0.837], ["O", 0.3331, 0.6967, 0.9641], ["Al", 0.6604, 0.5061, 0.9469], ["Al", 0.9719, 0.2955, 0.7696], ["N", 0.3276, 0.5464, 0.8072], ["Al", 0.1372, 0.2019, 0.8812], ["N", 0.8247, 0.7911, 0.9034], ["N", 0.646, 0.1455, 0.6986], ["O", 0.8357, 0.6436, 0.8096], ["O", 0.6923, 0.4918, 0.8693], ["Al", 0.0144, 0.2141, 0.9411], ["N", 0.843, 0.6796, 0.961], ["O", 0.8663, 0.5325, 0.9193], ["N", 0.334, 0.3725, 0.7438], ["N", 0.8266, 0.663, 0.6432], ["N", 0.6627, 0.3283, 0.6432], ["N", 0.4934, 0.829, 0.6964], ["Al", 0.4951, 0.2185, 0.9372], ["N", 0.2013, 0.5856, 0.8629], ["N", 0.8225, 0.4881, 0.7016], ["N", 0.0088, 0.1636, 0.7482], ["Al", 0.004, 0.3302, 0.6594], ["O", 0.6634, 0.8314, 0.6414], ["N", 0.3104, 0.3681, 0.8633], ["N", 0.0473, 0.2908, 0.9027], ["Al", 0.0193, 0.6703, 0.9434], ["Al", 0.4765, 0.4852, 0.7129], ["N", 0.8894, 0.404, 0.8534], ["O", 0.8316, 0.8306, 0.7386], ["O", 0.319, 0.983, 0.7078], ["Al", 0.8406, 0.8392, 0.9442], ["Al", 0.1396, 0.8132, 0.7159], ["O", 0.6974, 0.8557, 0.9647], ["Al", 0.1602, 0.6663, 0.6594], ["Al", 0.3746, 0.4099, 0.9411], ["N", 0.4893, 0.3993, 0.8038], ["Al", 0.3012, 0.504, 0.7666], ["Al", 0.9403, 0.5914, 0.8341], ["O", 0.4121, 0.0688, 0.8083], ["N", 0.9948, 0.8301, 0.697], ["Al", 0.3255, 0.4936, 0.6552], ["Al", 0.3247, 0.152, 0.7176], ["N", 0.182, 0.3679, 0.9593], ["Al", 0.8307, 0.4974, 0.6611], ["N", 0.1702, 0.8608, 0.9601]]}, "structure_after_r2scan": {"lattice_angstrom": [[9.228, 5.328, 0.0], [-9.228, 5.328, 0.0], [0.0, 0.0, 45.4]], "sites_fractional": [["Si", 0.9966, 0.4935, 0.605], ["Si", 0.1636, 0.8254, 0.6051], ["Si", 0.9973, 0.9924, 0.6028], ["Si", 0.1619, 0.3272, 0.6043], ["Si", 0.3278, 0.6594, 0.6033], ["Si", 0.3308, 0.1608, 0.6039], ["Si", 0.4964, 0.4929, 0.6035], ["Si", 0.6632, 0.8269, 0.6022], ["Si", 0.4984, 0.9955, 0.6027], ["Si", 0.6633, 0.328, 0.6044], ["Si", 0.8306, 0.6602, 0.6047], ["Si", 0.8315, 0.1635, 0.6035], ["C", 0.1631, 0.66, 0.5898], ["C", 0.3311, 0.994, 0.5904], ["C", 0.1631, 0.1602, 0.5903], ["C", 0.3312, 0.4948, 0.5897], ["C", 0.4973, 0.828, 0.5899], ["C", 0.4984, 0.3288, 0.5896], ["C", 0.6645, 0.6619, 0.5903], ["C", 0.8303, 0.995, 0.5901], ["C", 0.6644, 0.1626, 0.5899], ["C", 0.8307, 0.4949, 0.5906], ["C", 0.9973, 0.8273, 0.59], ["C", 0.9963, 0.3284, 0.5896], ["Si", 0.1657, 0.6652, 0.5484], ["Si", 0.3328, 0.9989, 0.5485], ["Si", 0.1661, 0.1656, 0.5485], ["Si", 0.3327, 0.499, 0.5482], ["Si", 0.4992, 0.8323, 0.5479], ["Si", 0.4999, 0.3328, 0.5482], ["Si", 0.6665, 0.6658, 0.5482], ["Si", 0.833, 0.9995, 0.548], ["Si", 0.6664, 0.1668, 0.5481], ["Si", 0.8331, 0.4993, 0.5486], ["Si", 0.9998, 0.8321, 0.5484], ["Si", 0.9994, 0.333, 0.5483], ["C", 0.1667, 0.5, 0.5344], ["C", 0.3333, 0.8333, 0.5344], ["C", 0.1667, 1.0, 0.5344], ["C", 0.3333, 0.3333, 0.5344], ["C", 0.5, 0.6667, 0.5344], ["C", 0.5, 0.1667, 0.5344], ["C", 0.6667, 0.5, 0.5344], ["C", 0.8333, 0.8333, 0.5344], ["C", 0.6667, 1.0, 0.5344], ["C", 0.8333, 0.3333, 0.5344], ["C", 0.0, 0.6667, 0.5344], ["C", 0.0, 0.1667, 0.5344], ["Si", 0.1667, 0.5, 0.4927], ["Si", 0.3333, 0.8333, 0.4927], ["Si", 0.1667, 1.0, 0.4927], ["Si", 0.3333, 0.3333, 0.4927], ["Si", 0.5, 0.6667, 0.4927], ["Si", 0.5, 0.1667, 0.4927], ["Si", 0.6667, 0.5, 0.4927], ["Si", 0.8333, 0.8333, 0.4927], ["Si", 0.6667, 1.0, 0.4927], ["Si", 0.8333, 0.3333, 0.4927], ["Si", 0.0, 0.6667, 0.4927], ["Si", 0.0, 0.1667, 0.4927], ["C", 0.1667, 0.6667, 0.4788], ["C", 0.3333, 0.0, 0.4788], ["C", 0.1667, 0.1667, 0.4788], ["C", 0.3333, 0.5, 0.4788], ["C", 0.5, 0.8333, 0.4788], ["C", 0.5, 0.3333, 0.4788], ["C", 0.6667, 0.6667, 0.4788], ["C", 0.8333, 0.0, 0.4788], ["C", 0.6667, 0.1667, 0.4788], ["C", 0.8333, 0.5, 0.4788], ["C", 0.0, 0.8333, 0.4788], ["C", 0.0, 0.3333, 0.4788], ["Si", 0.1667, 0.6667, 0.4372], ["Si", 0.3333, 0.0, 0.4372], ["Si", 0.1667, 0.1667, 0.4372], ["Si", 0.3333, 0.5, 0.4372], ["Si", 0.5, 0.8333, 0.4372], ["Si", 0.5, 0.3333, 0.4372], ["Si", 0.6667, 0.6667, 0.4372], ["Si", 0.8333, 0.0, 0.4372], ["Si", 0.6667, 0.1667, 0.4372], ["Si", 0.8333, 0.5, 0.4372], ["Si", 0.0, 0.8333, 0.4372], ["Si", 0.0, 0.3333, 0.4372], ["C", 1.0, 0.5, 0.4235], ["C", 0.1667, 0.8333, 0.4235], ["C", 0.0, 0.0, 0.4235], ["C", 0.1667, 0.3333, 0.4235], ["C", 0.3333, 0.6667, 0.4235], ["C", 0.3333, 0.1667, 0.4235], ["C", 0.5, 0.5, 0.4235], ["C", 0.6667, 0.8333, 0.4235], ["C", 0.5, 1.0, 0.4235], ["C", 0.6667, 0.3333, 0.4235], ["C", 0.8333, 0.6667, 0.4235], ["C", 0.8333, 0.1667, 0.4235], ["Si", 1.0, 0.5, 0.3818], ["Si", 0.1667, 0.8333, 0.3818], ["Si", 0.0, 0.0, 0.3818], ["Si", 0.1667, 0.3333, 0.3818], ["Si", 0.3333, 0.6667, 0.3818], ["Si", 0.3333, 0.1667, 0.3818], ["Si", 0.5, 0.5, 0.3818], ["Si", 0.6667, 0.8333, 0.3818], ["Si", 0.5, 1.0, 0.3818], ["Si", 0.6667, 0.3333, 0.3818], ["Si", 0.8333, 0.6667, 0.3818], ["Si", 0.8333, 0.1667, 0.3818], ["C", 0.1667, 0.6667, 0.3679], ["C", 0.3333, 0.0, 0.3679], ["C", 0.1667, 0.1667, 0.3679], ["C", 0.3333, 0.5, 0.3679], ["C", 0.5, 0.8333, 0.3679], ["C", 0.5, 0.3333, 0.3679], ["C", 0.6667, 0.6667, 0.3679], ["C", 0.8333, 0.0, 0.3679], ["C", 0.6667, 0.1667, 0.3679], ["C", 0.8333, 0.5, 0.3679], ["C", 0.0, 0.8333, 0.3679], ["C", 0.0, 0.3333, 0.3679], ["H", 0.1667, 0.6667, 0.3443], ["H", 0.3333, 0.0, 0.3443], ["H", 0.1667, 0.1667, 0.3443], ["H", 0.3333, 0.5, 0.3443], ["H", 0.5, 0.8333, 0.3443], ["H", 0.5, 0.3333, 0.3443], ["H", 0.6667, 0.6667, 0.3443], ["H", 0.8333, 0.0, 0.3443], ["H", 0.6667, 0.1667, 0.3443], ["H", 0.8333, 0.5, 0.3443], ["H", 0.0, 0.8333, 0.3443], ["H", 0.0, 0.3333, 0.3443], ["Si", 0.9998, 0.5023, 0.0009], ["Si", 0.1678, 0.8426, 0.9988], ["Si", 0.0014, 0.0089, 0.9977], ["Si", 0.1727, 0.3439, 0.9983], ["Si", 0.3357, 0.6735, 0.0007], ["Si", 0.3359, 0.1748, 0.9982], ["Si", 0.5044, 0.5086, 0.0008], ["Si", 0.6723, 0.8349, 0.0021], ["Si", 0.5029, 0.9998, 0.0016], ["Si", 0.6636, 0.3339, 0.9997], ["Si", 0.8363, 0.6708, 0.9997], ["Si", 0.8355, 0.1742, 0.9986], ["C", 0.1664, 0.6723, 0.0132], ["C", 0.3368, 0.0052, 0.0129], ["C", 0.1679, 0.1727, 0.0124], ["C", 0.3349, 0.5067, 0.014], ["C", 0.5038, 0.8345, 0.0147], ["C", 0.5003, 0.3368, 0.0142], ["C", 0.6726, 0.6714, 0.0152], ["C", 0.8364, 0.0075, 0.0134], ["C", 0.6682, 0.1692, 0.0135], ["C", 0.8332, 0.5016, 0.0136], ["C", 0.0015, 0.8408, 0.0129], ["C", 0.0024, 0.3372, 0.0131], ["Si", 0.1662, 0.6677, 0.0552], ["Si", 0.3338, 0.0012, 0.055], ["Si", 0.1668, 0.1678, 0.0545], ["Si", 0.3332, 0.5007, 0.0553], ["Si", 0.5006, 0.8328, 0.056], ["Si", 0.4997, 0.3333, 0.0552], ["Si", 0.6679, 0.6674, 0.0559], ["Si", 0.8347, 0.002, 0.0552], ["Si", 0.6671, 0.1673, 0.0553], ["Si", 0.8329, 0.5003, 0.0553], ["Si", 0.0002, 0.8351, 0.0549], ["Si", 0.0004, 0.3336, 0.0551], ["C", 0.1667, 0.5, 0.0692], ["C", 0.3333, 0.8333, 0.0692], ["C", 0.1667, 1.0, 0.0692], ["C", 0.3333, 0.3333, 0.0692], ["C", 0.5, 0.6667, 0.0692], ["C", 0.5, 0.1667, 0.0692], ["C", 0.6667, 0.5, 0.0692], ["C", 0.8333, 0.8333, 0.0692], ["C", 0.6667, 1.0, 0.0692], ["C", 0.8333, 0.3333, 0.0692], ["C", 0.0, 0.6667, 0.0692], ["C", 0.0, 0.1667, 0.0692], ["Si", 0.1667, 0.5, 0.1109], ["Si", 0.3333, 0.8333, 0.1109], ["Si", 0.1667, 1.0, 0.1109], ["Si", 0.3333, 0.3333, 0.1109], ["Si", 0.5, 0.6667, 0.1109], ["Si", 0.5, 0.1667, 0.1109], ["Si", 0.6667, 0.5, 0.1109], ["Si", 0.8333, 0.8333, 0.1109], ["Si", 0.6667, 1.0, 0.1109], ["Si", 0.8333, 0.3333, 0.1109], ["Si", 0.0, 0.6667, 0.1109], ["Si", 0.0, 0.1667, 0.1109], ["C", 0.1667, 0.6667, 0.1248], ["C", 0.3333, 0.0, 0.1248], ["C", 0.1667, 0.1667, 0.1248], ["C", 0.3333, 0.5, 0.1248], ["C", 0.5, 0.8333, 0.1248], ["C", 0.5, 0.3333, 0.1248], ["C", 0.6667, 0.6667, 0.1248], ["C", 0.8333, 0.0, 0.1248], ["C", 0.6667, 0.1667, 0.1248], ["C", 0.8333, 0.5, 0.1248], ["C", 0.0, 0.8333, 0.1248], ["C", 0.0, 0.3333, 0.1248], ["Si", 0.1667, 0.6667, 0.1664], ["Si", 0.3333, 0.0, 0.1664], ["Si", 0.1667, 0.1667, 0.1664], ["Si", 0.3333, 0.5, 0.1664], ["Si", 0.5, 0.8333, 0.1664], ["Si", 0.5, 0.3333, 0.1664], ["Si", 0.6667, 0.6667, 0.1664], ["Si", 0.8333, 0.0, 0.1664], ["Si", 0.6667, 0.1667, 0.1664], ["Si", 0.8333, 0.5, 0.1664], ["Si", 0.0, 0.8333, 0.1664], ["Si", 0.0, 0.3333, 0.1664], ["C", 1.0, 0.5, 0.1801], ["C", 0.1667, 0.8333, 0.1801], ["C", 0.0, 0.0, 0.1801], ["C", 0.1667, 0.3333, 0.1801], ["C", 0.3333, 0.6667, 0.1801], ["C", 0.3333, 0.1667, 0.1801], ["C", 0.5, 0.5, 0.1801], ["C", 0.6667, 0.8333, 0.1801], ["C", 0.5, 1.0, 0.1801], ["C", 0.6667, 0.3333, 0.1801], ["C", 0.8333, 0.6667, 0.1801], ["C", 0.8333, 0.1667, 0.1801], ["Si", 1.0, 0.5, 0.2218], ["Si", 0.1667, 0.8333, 0.2218], ["Si", 0.0, 0.0, 0.2218], ["Si", 0.1667, 0.3333, 0.2218], ["Si", 0.3333, 0.6667, 0.2218], ["Si", 0.3333, 0.1667, 0.2218], ["Si", 0.5, 0.5, 0.2218], ["Si", 0.6667, 0.8333, 0.2218], ["Si", 0.5, 1.0, 0.2218], ["Si", 0.6667, 0.3333, 0.2218], ["Si", 0.8333, 0.6667, 0.2218], ["Si", 0.8333, 0.1667, 0.2218], ["C", 0.1667, 0.6667, 0.2357], ["C", 0.3333, 0.0, 0.2357], ["C", 0.1667, 0.1667, 0.2357], ["C", 0.3333, 0.5, 0.2357], ["C", 0.5, 0.8333, 0.2357], ["C", 0.5, 0.3333, 0.2357], ["C", 0.6667, 0.6667, 0.2357], ["C", 0.8333, 0.0, 0.2357], ["C", 0.6667, 0.1667, 0.2357], ["C", 0.8333, 0.5, 0.2357], ["C", 0.0, 0.8333, 0.2357], ["C", 0.0, 0.3333, 0.2357], ["H", 0.1667, 0.6667, 0.2593], ["H", 0.3333, 0.0, 0.2593], ["H", 0.1667, 0.1667, 0.2593], ["H", 0.3333, 0.5, 0.2593], ["H", 0.5, 0.8333, 0.2593], ["H", 0.5, 0.3333, 0.2593], ["H", 0.6667, 0.6667, 0.2593], ["H", 0.8333, 0.0, 0.2593], ["H", 0.6667, 0.1667, 0.2593], ["H", 0.8333, 0.5, 0.2593], ["H", 0.0, 0.8333, 0.2593], ["H", 0.0, 0.3333, 0.2593], ["Al", 0.486, 0.3766, 0.8773], ["O", 0.1519, 0.119, 0.7048], ["N", 0.9886, 0.0342, 0.8582], ["O", 0.7142, 0.2416, 0.9062], ["N", 0.3305, 0.6617, 0.6422], ["Al", 0.17, 0.0211, 0.9429], ["N", 0.4738, 0.3031, 0.6977], ["N", 0.8224, 0.9811, 0.6956], ["N", 0.1143, 0.4687, 0.7574], ["N", 0.5086, 0.1864, 0.7497], ["Al", 0.3367, 0.0527, 0.8845], ["Al", 0.1345, 0.2677, 0.7198], ["Al", 0.9806, 0.7554, 0.7888], ["O", 0.305, 0.8915, 0.8644], ["O", 0.2317, 0.0474, 0.7568], ["N", 0.1602, 0.3367, 0.6412], ["N", 0.1553, 0.6395, 0.7007], ["N", 0.6343, 0.0779, 0.8538], ["Al", 0.5117, 0.2354, 0.8208], ["N", 0.4955, 0.4904, 0.6424], ["Al", 0.8271, 0.6105, 0.8902], ["N", 0.015, 0.7039, 0.7505], ["N", 0.4337, 0.0319, 0.9162], ["N", 0.4764, 0.2112, 0.8617], ["Al", 0.4834, 0.9659, 0.7176], ["N", 0.9588, 0.9253, 0.7921], ["O", 0.4165, 0.6351, 0.7443], ["Al", 0.3288, 0.6496, 0.7114], ["O", 0.9716, 0.9676, 0.6398], ["N", 0.9974, 0.0149, 0.9573], ["Al", 0.64, 0.2973, 0.714], ["Al", 0.5036, 0.7975, 0.7671], ["O", 0.3399, 0.5211, 0.9161], ["Al", 0.977, 0.4462, 0.7203], ["Al", 0.5051, 0.6843, 0.8241], ["N", 0.6597, 0.3307, 0.9615], ["Al", 0.3722, 0.0134, 0.7705], ["N", 0.0943, 0.6642, 0.8078], ["Al", 0.3304, 0.8549, 0.9408], ["Al", 0.483, 0.3112, 0.6578], ["N", 0.993, 0.7109, 0.8677], ["Al", 0.8104, 0.3381, 0.9395], ["O", 0.165, 0.1982, 0.805], ["N", 0.5049, 0.3732, 0.9174], ["O", 0.994, 0.4987, 0.9635], ["Al", 0.6623, 0.1559, 0.6593], ["Al", 0.0261, 0.3943, 0.8761], ["Al", 0.9859, 0.0675, 0.8205], ["Al", 0.4678, 0.3337, 0.7634], ["N", 0.6902, 0.2834, 0.8071], ["N", 0.991, 0.487, 0.644], ["N", 0.3299, 0.1786, 0.9602], ["Al", 0.6026, 0.0504, 0.8944], ["O", 0.5202, 0.9915, 0.6399], ["Al", 0.4884, 0.8253, 0.6577], ["O", 0.4181, 0.7934, 0.8216], ["N", 0.5295, 0.6611, 0.8635], ["Al", 0.6885, 0.3014, 0.8699], ["N", 0.8291, 0.1578, 0.6423], ["Al", 0.6597, 0.7924, 0.8894], ["Al", 0.7816, 0.2108, 0.8283], ["N", 0.1488, 0.8085, 0.642], ["Al", 0.667, 0.8203, 0.7145], ["N", 0.997, 0.3012, 0.6994], ["Al", 0.7842, 0.8784, 0.7714], ["Al", 0.0018, 0.8242, 0.6583], ["N", 0.6438, 0.9236, 0.9113], ["Al", 0.2193, 0.5461, 0.939], ["Al", 0.8089, 0.1316, 0.72], ["Al", 0.9686, 0.9618, 0.7139], ["N", 0.3506, 0.8353, 0.7588], ["Al", 0.1677, 0.7175, 0.8799], ["N", 0.1644, 0.0357, 0.9011], ["Al", 0.9947, 0.8914, 0.8788], ["O", 0.5109, 0.9772, 0.9653], ["Al", 0.1063, 0.0876, 0.7723], ["Al", 0.1441, 0.6569, 0.768], ["Al", 0.3422, 0.5353, 0.8774], ["N", 0.6663, 0.4814, 0.7549], ["N", 0.1781, 0.6837, 0.9196], ["Al", 0.233, 0.6277, 0.8241], ["Al", 0.837, 0.9995, 0.6572], ["O", 0.3431, 0.1685, 0.6391], ["Al", 0.6538, 0.5603, 0.7921], ["N", 0.832, 0.1775, 0.9588], ["N", 0.5165, 0.5217, 0.9646], ["Al", 0.6714, 0.9886, 0.9481], ["N", 0.6392, 0.6372, 0.7005], ["Al", 0.3101, 0.357, 0.8219], ["O", 0.328, 0.4922, 0.6939], ["Al", 0.8203, 0.6375, 0.7245], ["Al", 0.7006, 0.315, 0.7688], ["Al", 0.6592, 0.6428, 0.6611], ["O", 0.9042, 0.1779, 0.8065], ["N", 0.6672, 0.938, 0.7476], ["N", 0.8274, 0.2889, 0.7463], ["N", 0.6223, 0.7273, 0.7914], ["Al", 0.4497, 0.9588, 0.8373], ["O", 0.331, 0.6907, 0.9644], ["Al", 0.6556, 0.4976, 0.9466], ["Al", 0.9622, 0.2737, 0.7697], ["N", 0.3174, 0.525, 0.8074], ["Al", 0.1277, 0.1831, 0.8811], ["N", 0.8169, 0.775, 0.9038], ["N", 0.641, 0.131, 0.6987], ["O", 0.8255, 0.6204, 0.8096], ["O", 0.6858, 0.4737, 0.8695], ["Al", 0.0104, 0.2045, 0.9415], ["N", 0.8393, 0.6709, 0.9612], ["O", 0.8621, 0.5193, 0.9196], ["N", 0.3257, 0.3539, 0.7437], ["N", 0.8239, 0.6555, 0.6436], ["N", 0.6599, 0.3212, 0.6435], ["N", 0.4897, 0.8154, 0.6967], ["Al", 0.49, 0.2089, 0.9372], ["N", 0.1914, 0.5667, 0.8634], ["N", 0.8181, 0.472, 0.7018], ["N", 0.0016, 0.1433, 0.7484], ["Al", 0.0017, 0.3218, 0.6598], ["O", 0.6605, 0.8257, 0.6415], ["N", 0.3009, 0.3493, 0.8635], ["N", 0.0387, 0.272, 0.9027], ["Al", 0.0145, 0.6604, 0.9436], ["Al", 0.4702, 0.469, 0.7134], ["N", 0.8804, 0.3834, 0.8531], ["O", 0.8257, 0.8122, 0.7388], ["O", 0.3123, 0.9636, 0.7089], ["Al", 0.836, 0.8298, 0.9443], ["Al", 0.1327, 0.7944, 0.7162], ["O", 0.6952, 0.849, 0.9653], ["Al", 0.1574, 0.6574, 0.6597], ["Al", 0.3685, 0.3963, 0.9413], ["N", 0.4786, 0.3772, 0.8039], ["Al", 0.2911, 0.4838, 0.7667], ["Al", 0.9317, 0.5718, 0.8344], ["O", 0.4006, 0.0463, 0.8089], ["N", 0.9884, 0.8122, 0.6974], ["Al", 0.3237, 0.4857, 0.6553], ["Al", 0.3198, 0.1336, 0.7182], ["N", 0.178, 0.3608, 0.9596], ["Al", 0.8283, 0.489, 0.6614], ["N", 0.1663, 0.8521, 0.9604]]}, "definitions": "The barrier for holes is the channel's valence edge less the insulator's, and that for electrons is the insulator's conduction edge less the channel's. By our own rule, the glass's valence edge passes over one filled level for every 20 anions, which in oxides usually puts it 0.2 to 0.7 eV under the highest, and with nitrogen can put it further. Its conduction edge passes over up to as many empty levels that are spread over fewer than ten atoms.", "run_times": ["r²SCAN and HSE06 on the channel's crystal (8 atoms): 8 s on 16 vCPUs (Intel Xeon).", "melt, quench and vibrations of the glass with PET-MAD, 6 runs (135 atoms): 2,981 to 3,969 s each on 4 vCPUs (AMD EPYC).", "r²SCAN relaxation of the glass in the DFT code, 6 runs (135 atoms): 101 to 313 s each on 16 vCPUs (AMD EPYC, Intel Xeon).", "levels of the glass in the DFT code, once with HSE06 and twice with dielectric-dependent PBE0, 6 runs (135 atoms): 125 to 267 s each on 16 vCPUs (AMD EPYC).", "melt and quench of the insulator on the channel with PET-MAD, 10 runs (310 atoms): 708 to 1,739 s each on 16 vCPUs (AMD EPYC, Intel Xeon).", "r²SCAN relaxation of the stack in the DFT code, 10 runs (406 atoms): 131 to 366 s each on 16 vCPUs (AMD EPYC, Intel Xeon)."]}